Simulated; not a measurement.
{"formula": "Rb2BaCu2H6", "space_group": "C2/m", "property": "spin–orbit splittings at the band edges", "method": {"name": "r²SCAN with spin–orbit coupling", "program": "dft", "known_error": "In our tests on 11 semiconductors with no atom heavier than tellurium, r²SCAN's split-off energies were typically 5% under the measured ones (in Carrier and Wei, arXiv:cond-mat/0403409), while its gaps are usually too narrow, and its spin splittings have had only one test against measurement (Sakano et al., arXiv:1205.3005)."}, "notes": ["The bands, and so the gap, were made self-consistent with spin–orbit coupling, with no atom moved.", "The crystal has an inversion, which with time reversal keeps every level twofold, so no band's spins are split.", "Coordinates of k are in the reciprocal axes of the conventional cell.", "The remaining notes are on the crystal's structure and ground state.", "The gap in r²SCAN is typically 20 to 30% too narrow, by our tests."], "structure": {"cell": {"a": 10.249, "b": 5.666, "c": 7.71, "beta": 112.46}, "sites": [["Rb", "4i", 0.19, 0, 0.6502], ["Ba", "2a", 0, 0, 0], ["Cu", "4i", 0.4587, 0, 0.2411], ["H", "4i", 0.2951, 0, 0.1146], ["H", "8j", 0.0462, 0.2599, 0.3031]], "relaxed_in": "r²SCAN", "starting_structure": "a calculated one from the Alexandria database"}, "values": {"r²SCAN_gap_without_the_coupling_eV": 1.2, "r²SCAN_gap_with_the_coupling_eV": 1.19, "valence_top_at": "zone-boundary point k = (1, 0, −0.5)", "conduction_bottom_at": "zone-boundary point k = (1, 0, 0)", "valence_spin_splitting_meV": 0, "valence_spin_splitting_coefficient_α_eV_Å": 0, "conduction_spin_splitting_meV": 0, "conduction_spin_splitting_coefficient_α_eV_Å": 0}, "ground_state": {"method": "r²SCAN", "program": "dft", "energy_above_hull_meV_per_atom": 92, "magnetic_order": "none"}, "notes_on_the_results": {"notes": ["Without the coupling, neither edge is a threefold level that lies clear of the other bands, so no split-off energy is given."]}, "run_times": {"this_property": ["r²SCAN+SOC single point with band energies (11 atoms, 48 k-points, with a search for the band edges over many further k-points): 9 s on 16 vCPUs (Intel Xeon)."]}}